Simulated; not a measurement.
{"film": "amorphous InGaZnO₄", "defect": "one added H", "series": "Added H atoms in amorphous InGaZnO₄, from site to site", "method": "Plane-wave PAW DFT in our DFT code, at the one k-point (¼, ¼, ¼) and at the film's own fixed lattice. r²SCAN found the structures, with the middle of a smooth cutoff at 330 eV in the searches and then at 540 eV. HSE06, DD-PBE0 and HISS are single points at those structures, at 510 eV. DD-PBE0 has 1/ε∞ = 0.276 of exact exchange, by the film's calculated ε∞, and HISS is a double range-separated hybrid. An even number of electrons was relaxed without spin, and then tested for a lower magnetic state in r²SCAN, but in the hybrids only at saddles with a narrow gap. \"HSE06, relaxed\" is no single point, but has each structure converged again in HSE06. At each charge DFT relaxed starting structures about the site, and for a full shell that stayed there a learned potential proposed more. The lowest form at the site was taken, which needn't be the lowest in the cell. Where hops were searched, it then settled, step by step, into any lower minimum that it reaches with its electrons kept, either over less than 0.2 eV or, if that minimum is no hop away, by a way no higher than its lowest hop. Values are for the settled form unless they say otherwise. H was searched throughout one sphere, of radius 3.5 Å about an O, so its forms lie at different places. At +1 it's a hydroxyl. At −1 it was searched as H⁻ on metal, and separately as a hydroxyl beside two electrons that metals trap within 4.2 Å of the H, and a level takes the lower of those in each method unless it says otherwise. That second search mostly began by drawing two metals together as the O between them made way. It had no learned potential, hops or settling, so how fast its form arises is unknown, and charge 0 wasn't started from it. A formation energy has the Fermi level at the conduction edge, counts O from ½O₂ and H from ½H₂ at rest, and has Kumagai and Oba's correction for a charge's images. A level (q/q′) is the Fermi level at which those charges tie. Levels are counted from the same method's conduction edge in the perfect cell, with its atoms at rest, so a negative one is in the gap and a positive one in the band. That edge is at Γ, from a 2×2×2 mesh. Electrons that spread over more than a quarter of the atoms are the band's, and give no value. Atoms' shares and charges, lengths and harmonic wavenumbers are r²SCAN's. A free energy adds the ideal gas and three modes for each atom that comes or goes, and no other change in the film's vibrations or edges. To see whether the glass itself had relaxed, each full shell's form was undone, with any missing O put back in the best of up to 25 holes. A form one hop away wasn't, and may include such a gain. It's the end of one of the lowest few hops, and others may end lower. In, Ga and Zn count as bonded to O within 2.65, 2.35 and 2.5 Å, and to H within 2.45, 2.2 and 2.25. A bond to O is broken or made if it passes that by 0.15 Å on both sides. Coordinates are in Å from the O, the vacant site, the H or the middle of two H.", "film's_making": "The film is modelled by 8 cubic, periodic and stoichiometric cells of 168 atoms, with no surface and no hydrogen of their own. A learned potential cooled each from a melt, at 10 K/ps from 1,900 to 700 K, at no pressure. r²SCAN relaxed the cells to zero pressure, though a cube keeps a shear stress of about 1 GPa, and aged them: it put a vacancy (neutral, and +2) or a proton at each O, or a hydride beside each metal atom, relaxed, undid that and relaxed again, and kept any form that was over 0.04 eV lower with no O–O or metal–metal bond. A wider search can still find lower ones. A sputtered or ALD film isn't made so, and its structure may differ.", "known_errors": "At 34 sites r²SCAN's search was repeated with twice the effort and another seed. Of their 60 forms, 49 kept their energy within 0.05 eV. Seven came out lower, by up to 0.4 eV (about 30% of r²SCAN's gap), and four higher, by up to 0.75. Forms in five compositions were relaxed again in cells eight times as large, in r²SCAN at the lower cutoff and with no new search. Some bare vacancies then gave their electrons to the band, and fell by 0.4 to 1.5 eV (30% of r²SCAN's gap or more), so the small cell can hold forms that a film wouldn't. They were all three neutral ones whose filled level lay within 0.3 eV of the conduction edge, three of 13 from there to 0.7, and seven of nine at +1 within 0.6, but none of 13 deeper forms. With electrons kept at the defect, 39 levels moved by 0.05 eV (root mean square; 4% of that gap), and 81 formation energies by 0.06, but 20 others, in which more than five atoms move over 0.5 Å, by 0.18 (15%). At the same structures, 16 r²SCAN levels differed in VASP by 0.04 eV, and 40 formation energies by 0.07 (root mean squares; 3 and 5% of the gap). From each method's conduction edge, 29 levels lay on average 0.57 eV higher in r²SCAN than in the RPA with G₀W₀'s edge, and 0.40 higher in HSE06 (19 and 14% of G₀W₀'s gap). DD-PBE0's and HISS's differed from the RPA's by 2 and 5% of it (root mean squares), though their gaps are 17% wider. Those tests were made before the hydroxyl was searched at −1. With about twice the starts its energy stayed within 0.05 eV at 17 of 24 sites, fell at six, by up to 0.3 eV (about 25% of r²SCAN's gap), and rose at one, by 0.4. A site then also starts from the whole cell's other minima, which lowered about one in eight, by a median of 0.3 eV and up to 1.2. Others may be missed by as much. In cells eight times as large, 20 forms with two electrons trapped beside one H were relaxed again too. Five of the nine whose filled level lay over r²SCAN's conduction edge or within 0.3 eV of it gave them to the band, but none of 11 deeper ones. With their electrons kept, their levels moved by 0.05 eV (root mean square; 3% of r²SCAN's gap). With the hydroxyl, 13 r²SCAN levels differed in VASP by 0.02 eV (2% of the gap), and 11 lay on average 0.57 eV over the RPA's, HSE06's 0.36 over, DD-PBE0's 0.04 under and HISS's 0.06 over (19, 12, 1 and 2% of G₀W₀'s gap). The correction for images puts its whole charge at the H, which by a model of two point charges lowers its level by about 0.02 eV.", "lab_check": "We found no measured thermodynamic level or formation energy of this defect in an amorphous film, so those and their trends with composition are unchecked. r²SCAN and HSE06 make H a shallow donor in crystalline ZnO, In₂O₃ and β-Ga₂O₃, as H or muonium is observed to be, while DD-PBE0 and HISS put its (+1/−1) level 0.3 eV under β-Ga₂O₃'s conduction edge. In dense amorphous InGaZnO₄ each method makes the lowest H⁺ stabler than the lowest H⁻ up to the conduction edge, in all eight cells, and in HSE06 no neutral atom was stable at any of 58 sites, as measured carriers and muons imply. A hydroxyl beside two trapped electrons, which was searched after that check, is stabler than the cell's lowest H⁺ at the edge in one of them in DD-PBE0 and HISS, and in none in r²SCAN or HSE06. With no bar set, H⁻'s filled level there (at the 50 or so sites where it stood out from the valence band) was on average 27% shallower in HSE06 than a measured state that grows with H but may be OH's, and 3 to 6% deeper in HISS and DD-PBE0. Five of hydrogen's harmonic wavenumbers in crystalline ZnO and In₂O₃ were 5.3% from measured ones in r²SCAN (root mean square, with the stretches' anharmonicity taken out), which just misses our bar of 5%. HSE06's gap of amorphous InGaZnO₄ is 21% under measured ones, and DD-PBE0's and HISS's are 8 to 9% over.", "cell": {"atoms": "In24 Ga24 Zn24 O96", "side_Å": 12.85, "film's_density_g/cm³": 5.84}, "site": "cell 7, site 114, an O that was chosen at random, apart from its cell's others", "cell's_gap_eV": {"r²SCAN": 1.25, "HSE06": 2.35, "DD-PBE0": 3.3, "HISS": 3.25, "HSE06, relaxed": 2.42}, "calculated_static_permittivity_in_the_correction": 13.1, "charges": [{"charge": "+1", "starting_structures": "58, of which 11 went to another place or bonding", "hydrogen_is": "a hydroxyl", "hydrogen": [{"nearest_O_Å": 0.969, "next_O_Å": 2.42, "between_those_O_Å": 2.84, "nearest_O's_metals": "Ga at 2.11 Å (5 O), Zn at 2.11 Å (6 O), In at 2.19 Å (5 O)", "Bader_charge_e": 0.59}], "from_the_chosen_site_Å": 0.9, "film's_change": {"furthest_move": "Ga by 1.81 Å", "move_over_0.5_Å": "1 Ga and 2 O", "bonds_broken": "1 In–O and 2 Ga–O", "bonds_made": "1 In–O and 2 Ga–O"}, "atoms_within_3.5_Å_xyz": "H 0.00 0.00 0.00; O -0.02 0.93 0.26; O -0.14 -1.27 2.05; O -2.32 -0.04 -1.02; Ga -1.85 1.71 -0.41; In 0.34 0.77 2.42; Zn 0.99 2.09 -1.18; O 2.24 -1.49 -0.11; O -0.17 0.99 -2.60; Zn 1.14 -2.37 1.21; O -0.07 -1.63 -2.53; Ga -1.60 -0.43 -2.73; O -2.36 2.07 1.37; O -0.82 3.23 -0.81; O 2.73 1.08 -1.83", "H's_wavenumbers_cm⁻¹": [3706, 914, 703], "formation_energy_eV": {"r²SCAN": -1.23, "HSE06": -1.0, "DD-PBE0": -0.6, "HISS": -0.63, "HSE06, relaxed": -0.95}, "of_which_the_images'_correction_in_r²SCAN_eV": 0.02, "to_add_for_a_free_energy_eV": {"for its H, against 0.05 bar of H₂": {"100 °C": 0.45}}}, {"charge": "0", "searched_without": "any start from the hydroxyl beside trapped electrons, which with one electron may be a form too, and the lowest", "starting_structures": "2, of which 2 gave electrons to the conduction band", "no_form": "r²SCAN found none here, and the hybrids weren't tried."}, {"charge": "−1", "searched_as": "H⁻ on metal", "starting_structures": "45, of which 7 went to another place or bonding and 10 gave electrons to the conduction band", "hydrogen_is": "H on metal", "hydrogen": [{"nearest_O_Å": 2.429, "its_metals": "Ga at 1.59 Å (4 O), Zn at 1.83 Å (4 O)", "Bader_charge_e": -0.42}], "from_the_chosen_site_Å": 2.65, "film's_change": {"furthest_move": "O by 0.42 Å", "bonds_broken": "1 In–O"}, "atoms_within_3.5_Å_xyz": "H 0.00 0.00 0.00; Ga -0.17 1.21 -1.02; Zn 1.32 -0.56 1.13; O 0.25 0.44 2.38; O 0.57 0.03 -2.36; O -2.31 -0.67 0.83; O 1.13 -2.30 -0.09; O 0.26 2.68 0.23; O -1.98 1.76 -0.95; Ga -1.40 -0.41 2.45; O 2.88 0.06 0.06; In 2.19 -1.20 -1.61; Ga -3.17 0.70 -0.03; Zn -0.82 -1.17 -3.08; O -1.70 -2.41 -1.74", "H's_wavenumbers_cm⁻¹": [1834, 870, 791], "highest_filled_Kohn–Sham_level_with_over_8%_on_H,_where_near_or_over_the_valence_edge_eV": {"r²SCAN": -0.93, "HSE06": -1.89, "DD-PBE0": -2.82, "HISS": -2.69, "HSE06, relaxed": -1.97}, "formation_energy_eV": {"r²SCAN": 1.19, "HSE06": 1.05, "DD-PBE0": 0.64, "HISS": 0.68, "HSE06, relaxed": 1.02}, "of_which_the_images'_correction_in_r²SCAN_eV": 0.11, "to_add_for_a_free_energy_eV": {"for its H, against 0.05 bar of H₂": {"100 °C": 0.33, "250 °C": 0.46}}}, {"charge": "−1", "searched_as": "a hydroxyl beside two trapped electrons", "starting_structures": "97, of which 51 gave electrons to the conduction band, 15 went to another place or bonding and 1 trapped their charge elsewhere in the film. The structure given was relaxed from a minimum of another search in this cell", "hydrogen_is": "a hydroxyl", "hydrogen": [{"nearest_O_Å": 0.973, "next_O_Å": 2.12, "between_those_O_Å": 3.01, "nearest_O's_metals": "Ga at 1.94 Å (5 O), Ga at 2.23 Å (6 O)", "Bader_charge_e": 0.58}], "trapped_electrons": {"of_the_highest_filled_level": "In with 3 O has 21% (and gains 0.71 e), In with 5 O has 13% (and gains 0.41 e)", "closest_of_those_metals": "In–In at 2.98 Å, against 3.51 in the perfect film"}, "from_the_chosen_site_Å": 3.3, "film's_change": {"furthest_move": "O by 1.91 Å", "move_over_0.5_Å": "2 O and 1 Zn", "bonds_broken": "2 In–O and 1 Zn–O", "bonds_made": "1 Ga–O and 1 Zn–O"}, "atoms_within_3.5_Å_xyz": "H 0.00 0.00 0.00; O 0.04 -0.64 -0.73; O -1.07 1.38 1.20; Zn -2.22 0.50 -0.23; O 1.20 -1.00 1.73; Ga 0.68 -2.25 0.15; O -1.28 1.64 -1.47; Ga 0.18 0.81 -2.42; O 1.33 2.05 -1.31; In 0.29 0.88 2.76; In -0.30 3.01 0.09; O 1.56 2.22 1.49; Ga 2.58 1.74 0.01; O 3.34 0.10 -0.20; O -3.15 -0.92 1.04; In -1.47 -2.13 -2.34", "H's_wavenumbers_cm⁻¹": [3577, 999, 733], "trapped_electrons'_Kohn–Sham_level_eV": {"r²SCAN": -0.68, "HSE06": -1.34, "DD-PBE0": -2.2, "HISS": -1.9, "HSE06, relaxed": -1.38}, "formation_energy_eV": {"r²SCAN": 1.09, "HSE06": 0.8, "DD-PBE0": 0.4, "HISS": 0.52, "HSE06, relaxed": 0.77}, "of_which_the_images'_correction_in_r²SCAN_eV": 0.06, "to_add_for_a_free_energy_eV": {"for its H, against 0.05 bar of H₂": {"100 °C": 0.45}}, "relaxed_at_+1,_in_r²SCAN_at_the_lower_cutoff": {"over_the_form_given_at_+1_eV": 0.68, "film's_furthest_atom_from_its_first_place_Å": 0.4}}], "level_(+1/−1)_from_the_conduction_edge_eV": {"r²SCAN": 1.16, "HSE06": 0.9, "DD-PBE0": 0.5, "HISS": 0.57, "HSE06, relaxed": 0.86}, "that_level_with_each_form_at_−1_eV": {"searched as H⁻ on metal": {"r²SCAN": 1.21, "HSE06": 1.02, "DD-PBE0": 0.62, "HISS": 0.66, "HSE06, relaxed": 0.99}, "searched as a hydroxyl beside two trapped electrons": {"r²SCAN": 1.16, "HSE06": 0.9, "DD-PBE0": 0.5, "HISS": 0.57, "HSE06, relaxed": 0.86}}, "stable_charge_at_the_conduction_edge,_before_any_hop": {"r²SCAN": "+1", "HSE06": "+1", "DD-PBE0": "+1", "HISS": "+1", "HSE06, relaxed": "+1"}, "those_methods_agree_on_it": true, "notes": ["At charge +1, the film doesn't go back once the defect is undone, but in r²SCAN stays 0.23 eV over where it began."], "note_on_the_runs": "A run of rough relaxations has up to four, with the time of all and the steps of the longest.", "run_times": ["rough r²SCAN relaxations of a search, in our DFT code, 33 runs (168 to 169 atoms): 43 to 545 s each on 8 vCPUs (AMD EPYC).", "relaxations with a learned potential, and not DFT, 2 runs (169 atoms): 7 to 8 s each on one shared H100.", "r²SCAN relaxation and single point, in our DFT code, 4 runs (168 to 169 atoms): 189 to 211 s each on 8 vCPUs (AMD EPYC).", "single points in HSE06, DD-PBE0, HISS, with the search for lower states, in our DFT code, 3 runs (168 to 169 atoms): 38 to 40 s each on one H200.", "HSE06 relaxation and single point, in our DFT code, 3 runs (168 to 169 atoms): 26 to 32 s each on one H200.", "r²SCAN force constants by finite differences, in our DFT code, 3 runs (169 atoms): 231 to 399 s each on 8 vCPUs (AMD EPYC).", "the molecule H₂ in each method, in our DFT code (2 atoms): 114 s on 8 vCPUs (AMD EPYC).", "rough r²SCAN relaxations of a search, in our DFT code, 27 runs (168 to 169 atoms): 74 to 3,686 s each on 4 vCPUs (AMD EPYC, Intel Xeon).", "single points in HSE06, DD-PBE0, HISS, with the search for lower states, in our DFT code (169 atoms): 55 s on one H100.", "HSE06 relaxation and single point, in our DFT code (169 atoms): 28 s on one H100.", "r²SCAN relaxation and single point, in our DFT code (168 atoms): 13 s on one H200.", "single points in r²SCAN, HSE06, DD-PBE0, HISS, with the search for lower states, in our DFT code (168 atoms): 134 s on one H200.", "single points in HSE06, with the search for lower states, in our DFT code (168 atoms): 43 s on one H200."]}